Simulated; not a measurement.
{"formula": "GdHfF7", "space_group": "P2_1", "property": "refractive index and optical absorption", "method": {"name": "r²SCAN by independent particles, moved to HSE06's gap, without excitons, local fields, phonons or spin–orbit coupling", "program": "dft", "known_error": "We have no test on magnets, and in our tests on 54 other crystals with direct gaps over 1.2 eV, it missed the refractive index measured below the gap by 3% on average."}, "notes": ["In a magnet one shift for all transitions is crude, and those within an ion's own shell, which colour many such crystals, are missing. r²SCAN misplaces the f levels of Gd, so the transitions from or to them are unreliable.", "Spin–orbit coupling, which is left out, narrows the band gap by an estimated 0.28 eV, and may move the onsets by as much.", "The onsets rest on HSE06's gap, which is too narrow in such halides, and leave out excitons, which lower a real edge and so take back part of that error. In our tests on five, that gap lay from 1.5 eV under the measured edge of absorption to 0.3 above it.", "Coordinates of k are in the reciprocal axes of the conventional cell.", "The remaining notes are on the crystal's structure and ground state.", "The gap of a halide in r²SCAN is typically 25 to 35% too narrow, by our tests.", "With spin–orbit coupling a gap in r²SCAN is usually too narrow, so it needn't be nearer the real one than the gap without.", "r²SCAN can choose the wrong magnetic order, or give one to a crystal that really has none."], "caution": "The crystal's structure or ground state is in some doubt; see the notes after the results.", "structure": {"cell": {"a": 6.111, "b": 5.781, "c": 8.279, "beta": 102.78}, "sites": [["Gd", "2a", 0.155, 0, 0.1873], ["Hf", "2a", 0.3132, 0.991, 0.725], ["F", "2a", 0.0667, 0.2232, 0.7102], ["F", "2a", 0.0498, 0.3068, 0.0231], ["F", "2a", 0.1016, 0.7219, 0.7089], ["F", "2a", 0.2646, 0.9981, 0.4786], ["F", "2a", 0.3598, 0.9864, 0.9717], ["F", "2a", 0.4462, 0.2533, 0.2673], ["F", "2a", 0.4418, 0.7286, 0.2554]], "relaxed_in": "r²SCAN", "starting_structure": "a calculated one from the Materials Project"}, "values": {"refractive_index_at_long_wavelengths": 1.46, "electronic_permittivity": 2.12, "refractive_index_at_589_nm": 1.46, "refractive_index_at_589_nm_by_polarisation": {"at 10° from a": 1.46, "along b": 1.46, "nearly perpendicular to the ab plane": 1.47}, "birefringence_at_long_wavelengths": 0.011, "birefringence_at_589_nm": 0.012, "abbe_number": 110, "onset_of_direct_absorption_at_1_per_μm_eV": 9.24, "onset_above_band_gap_eV": 0.06, "onset_of_direct_absorption_at_10_per_μm_eV": 10.64, "direct_absorption_at_589_nm_per_μm": 0, "efficiency_of_an_ideal_solar_cell_0.5_μm_thick_by_direct_absorption_percent": 0.0}, "ground_state": {"method": "r²SCAN", "program": "dft", "energy_above_hull_meV_per_atom": 17, "magnetic_order": "antiferromagnetic", "kind_of_order_is_decided_in_this_method": false}, "notes_on_the_results": {"notes": ["Every transition is moved up by 2.68 eV, which makes the least direct gap 9.20 eV, as in HSE06. That is also its band gap, to within 0.02 eV.", "The transition across r²SCAN's least direct gap, at the zone-boundary point k = (0.5, 0, −0.5), is forbidden or nearly so: its Kane energy 2|p|²/m is under 0.01 eV. The first transition at that point whose mean Kane energy is 1 eV or more lies 2.35 eV higher.", "The polarisations' onsets lie close together: their spread, from where one reaches 1 per μm to where all do, is 0.05 eV.", "Up to 16 eV, the mean ε₂, smoothed by 0.1 eV, has peaks of 0.22 at 9.4 eV, 3.5 at 11.9 eV and 2.5 at 14.9 eV.", "The remaining notes are on the crystal's structure and ground state.", "The magnetic order is undecided, since the lowest states are too close to rank with confidence.", "The gap depends on the order: in r²SCAN and on the same k-points, another state, with a net moment of 7.0 μB per formula unit, has a gap that is 0.09 eV narrower."]}, "run_times": {"this_property": ["HSE06 single point with band energies (18 atoms, 18 k-points, bands at 7 k-points, spin-polarised): 74 s on 16 vCPUs (Intel Xeon).", "r²SCAN single point with independent-particle optics (18 atoms, 150 k-points, 75-point k-mesh for the optics, 195 bands, k·p interpolation between the k-points, spin-polarised): 3.3 min on 16 vCPUs (Intel Xeon).", "r²SCAN single point with independent-particle optics (18 atoms, 150 k-points, 1 k-point for the optics, 78 empty bands, spin-polarised): 4.0 min on 16 vCPUs (Intel Xeon).", "Together these used 2.3 vCPU-hours."]}}